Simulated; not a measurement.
{"title": "Os dissolved in Ru₂Al₃", "series": ["Guests in Ru₂Al₃, on the Al site", "Guests in Ru₂Al₃, on the Ru site", "Os in intermetallic compounds, on a host atom's site"], "method": "Plane-wave PAW DFT in our DFT code, in a neutral periodic cell of the ideal crystal, of fixed size, at 0 K, with no zero-point energy or spin–orbit coupling. The learned potential PET-MAD-S 1.6 proposed starting structures, and gives none of the values. r²SCAN relaxed them with quicker settings: a 2×2×2 k-mesh, a smearing of 0.2 eV, coarser grids, larger cores for a host's late metals, and plane waves that fade out around 390 eV. r²SCAN's energies are single points at those structures, on a 5×5×5 mesh (interpolated from a coarser one) with that cutoff at 570 eV and a search for lower electronic and magnetic states, and are extrapolated from a smearing of 0.1 eV to none. PBEsol, RPBE and optB86b-vdW gave single points on the coarse mesh, with spin only where r²SCAN has moments and with those structures stretched to each one's own lattice, and take r²SCAN's correction for the mesh.", "definitions": "A solution energy is that of putting one guest atom in the crystal, and is positive where that costs energy. The guest comes from hexagonal close-packed Os. A removed host atom goes to a reservoir at either of two limits. Each is where the host meets that pure element (hexagonal close-packed Ru; face-centred cubic Al) or, if that comes first, where the other element's vacancies cost nothing. Each method has its own limits, which are named as in r²SCAN. These are outer bounds, which ignore antisites, the host's other compounds and any that the guest would form. A relaxation volume is by how much the defect would swell the crystal at a fixed shape (which the bulk modulus also assumes), from the cell's pressure. The strain energy is roughly what that swelling would take off the solution energy, and hasn't been taken off. A route's highest saddle includes the making of any vacancy, and so is its activation energy in equilibrium, along its easiest direction. Routes and sites that aren't listed aren't compared, and may be lower.", "known_errors": "These solution energies haven't been checked against measurements. In compounds, activation energies were on average 51% off the measured ones, and 9 of 10 were too high. That misses our mark for the values. In tests, a final mesh 1.6 times as dense moved 9 solution energies by 0.03 eV on average (0.9% of their size, and 0.06 eV at most). Cells of twice the size moved 15 solution energies by 0.05 eV on average (1.4% of their size, and 0.19 eV at most). VASP in our DFT code's place moved 9 solution energies by 0.01 eV on average (0.3% of their size, and 0.03 eV at most).", "doubts": ["Some of these results are doubtful; see the notes after them."], "host": {"name": "Ru₂Al₃", "structure": "Os₂Al₃ type", "space_group": "I4/mmm (139)", "r²SCAN lattice constants, Å": [3.077, 3.077, 14.287], "r²SCAN bulk modulus, GPa": 194, "supercell": "125 sites, at least 13.01 Å from their images", "formation energy, eV per atom": {"r²SCAN": -0.77, "PBEsol": -0.67, "RPBE": -0.67, "optB86b-vdW": -0.67}, "r²SCAN mean Bader charges, e": {"Ru": -2.96, "Al": 1.97}, "r²SCAN chemical potentials, in eV from the pure elements'": {"Ru-rich": {"Ru": 0.0, "Al": -1.28}, "Al-rich": {"Ru": -1.92, "Al": 0.0}}}, "sites": {"on the Ru site": {"solution energy, eV": {"against pure Ru": {"r²SCAN": 0.52, "PBEsol": 0.54, "RPBE": 0.53, "optB86b-vdW": 0.5}, "Ru-rich": {"r²SCAN": 0.52, "PBEsol": 0.54, "RPBE": 0.53, "optB86b-vdW": 0.5}, "Al-rich": {"r²SCAN": -1.4, "PBEsol": -1.14, "RPBE": -1.16, "optB86b-vdW": -1.17}}, "agreement": "r²SCAN, PBEsol, RPBE and optB86b-vdW put its value against pure Ru from 0.50 to 0.54 eV, a spread of 8% of r²SCAN's value.", "in r²SCAN": {"guest's nearest atoms' distances, Å": {"Al": [2.52, 2.52, 2.52, 2.52, 2.65, 2.65, 2.65, 2.65, 2.83], "Ru": [3.04, 3.08, 3.08, 3.08, 3.08]}, "guest's Bader charge, e": -3.66, "guest's Bader volume, Å³": 28.8, "guest's moment, μB": 0.0, "relaxation volume, Å³": 0.4, "those distances in the perfect crystal, Å": {"Al": [2.51, 2.51, 2.51, 2.51, 2.65, 2.65, 2.65, 2.65, 2.86], "Ru": [3.02, 3.08, 3.08, 3.08, 3.08]}, "guest's distance from the site, Å": 0.01, "largest move of a host atom, Å": 0.02, "strain energy of the fixed cell, eV": 0.0, "atoms around the guest (x y z from it, Å)": "Al 1.55 1.55 1.25; Al 1.55 -1.55 1.25; Al -1.55 1.55 1.25; Al -1.55 -1.55 1.25; Al 1.54 -1.54 -1.52; Al -1.54 -1.54 -1.52; Al -1.54 1.54 -1.52; Al 1.54 1.54 -1.52; Al 0.00 0.00 2.83; Ru 0.00 0.00 -3.04; Ru 0.00 -3.08 -0.01; Ru 0.00 3.08 -0.01; Ru -3.08 0.00 -0.01; Ru 3.08 0.00 -0.01"}}, "on the Al site": {"solution energy, eV": {"against pure Al": {"r²SCAN": 2.46, "PBEsol": 2.58, "RPBE": 2.46, "optB86b-vdW": 2.58}, "Ru-rich": {"r²SCAN": 1.19, "PBEsol": 1.46, "RPBE": 1.33, "optB86b-vdW": 1.47}, "Al-rich": {"r²SCAN": 2.46, "PBEsol": 2.58, "RPBE": 2.46, "optB86b-vdW": 2.58}}, "agreement": "r²SCAN, PBEsol, RPBE and optB86b-vdW put its value against pure Al from 2.46 to 2.58 eV, a spread of 5% of r²SCAN's value.", "in r²SCAN": {"guest's nearest atoms' distances, Å": {"Ru": [2.65, 2.65, 2.65, 2.65, 2.65, 2.65, 2.65, 2.65], "Al": [2.8, 2.8, 3.08, 3.08, 3.08, 3.08]}, "guest's Bader charge, e": -0.32, "guest's Bader volume, Å³": 16.5, "guest's moment, μB": 1.29, "relaxation volume, Å³": 2.3, "those distances in the perfect crystal, Å": {"Ru": [2.65, 2.65, 2.65, 2.65, 2.65, 2.65, 2.65, 2.65], "Al": [2.77, 2.77, 3.08, 3.08, 3.08, 3.08]}, "guest's distance from the site, Å": 0.0, "largest move of a host atom, Å": 0.03, "strain energy of the fixed cell, eV": 0.0, "atoms around the guest (x y z from it, Å)": "Ru 1.53 -1.53 1.52; Ru -1.53 -1.53 -1.52; Ru -1.53 -1.53 1.52; Ru 1.53 -1.53 -1.52; Ru -1.53 1.53 1.52; Ru -1.53 1.53 -1.52; Ru 1.53 1.53 1.52; Ru 1.53 1.53 -1.52; Al 0.00 0.00 2.80; Al 0.00 0.00 -2.80; Al 0.00 -3.08 0.00; Al -3.08 0.00 0.00; Al 0.00 3.08 0.00; Al 3.08 0.00 0.00", "each Wyckoff site's energy over the lowest, with the quicker settings, eV": [["2a", 0.0], ["4e", 0.37]]}}}, "compared": {"Ru-rich": {"lowest of these sites": {"r²SCAN": "Ru site", "PBEsol": "Ru site", "RPBE": "Ru site", "optB86b-vdW": "Ru site"}, "each route's highest saddle over the guest on its lowest site, eV": {"by Ru vacancies": {"r²SCAN": 5.93, "PBEsol": 5.48, "RPBE": 5.15, "optB86b-vdW": 5.32}, "by Al vacancies": {"r²SCAN": 3.35, "PBEsol": 3.33, "RPBE": 2.94, "optB86b-vdW": 3.19}}, "lowest of these routes": {"r²SCAN": "by Al vacancies", "PBEsol": "by Al vacancies", "RPBE": "by Al vacancies", "optB86b-vdW": "by Al vacancies"}}, "Al-rich": {"lowest of these sites": {"r²SCAN": "Ru site", "PBEsol": "Ru site", "RPBE": "Ru site", "optB86b-vdW": "Ru site"}, "each route's highest saddle over the guest on its lowest site, eV": {"by Ru vacancies": {"r²SCAN": 4.02, "PBEsol": 3.8, "RPBE": 3.47, "optB86b-vdW": 3.65}, "by Al vacancies": {"r²SCAN": 7.82, "PBEsol": 7.24, "RPBE": 6.87, "optB86b-vdW": 7.09}}, "lowest of these routes": {"r²SCAN": "by Ru vacancies", "PBEsol": "by Ru vacancies", "RPBE": "by Ru vacancies", "optB86b-vdW": "by Ru vacancies"}}}, "notes_on_the_results": {"doubts": ["The route by Ru vacancies has doubts, which its own record lists.", "The route by Al vacancies has doubts, which its own record lists."]}, "run_times": ["r²SCAN relaxation of the perfect supercell, in our DFT code (125 atoms): 48 s on 16 vCPUs (AMD EPYC).", "r²SCAN single points at the full cutoff, on the fine mesh with a search for lower electronic states, and on the coarse mesh, in our DFT code, 3 runs (125 atoms): 31 to 39 s each on one H100.", "single points in PBEsol, RPBE, optB86b-vdW, in our DFT code, 3 runs (125 atoms): 10 to 28 s each on one H100.", "relaxations of a reference crystal or molecule in each functional, in our DFT code, 8 runs (1 to 5 atoms): 6 to 97 s each on 8 vCPUs (AMD EPYC, AMD EPYC 9755, Intel Xeon 6975P-C).", "a search for single sites' forms with the learned potential PET-MAD-S 1.6, which only proposes structures, 2 runs (125 atoms): 76 to 148 s each on 4 vCPUs (Intel Xeon).", "r²SCAN relaxations of one site, in our DFT code, 2 runs (125 atoms): 112 to 354 s each on 8 vCPUs (AMD EPYC 9755)."]}